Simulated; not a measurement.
{"formula": "Cr4Al11", "space_group": "P-1", "property": "surface energy and work function", "of": {"face": "(1 0 0)", "terminations": ["Al, with Al at 0.39 Å and 2 Al at 0.73 Å beneath it as cut", "Al, with 2 Al at 0.33 Å beneath it as cut"]}, "method": {"name": "r²SCAN on a slab", "program": "dft", "known_error": "In our r²SCAN tests on four faces of Fe and Ni, work functions were 0.25 to 1.0 eV too low, and Fe's mean surface energy matched measurement; other magnets' are untested."}, "notes": ["The slab was started in the crystal's magnetic order, and no other was tried at the face.", "The surface stress is rough: in our test on one face of a metal, it went from 0.8 to 1.9 N/m with the mesh and the thickness.", "The moments are sizes, for each element's outermost atoms, however deep those lie. Each is within a sphere whose radius is about 0.4 of its atom's shortest bond, so a change in that bond at the face changes the value by that alone.", "The cut breaks 36.1 Al–Al (2.61 to 3.14 Å) and 15.8 Cr–Al (2.48 to 2.80 Å) bonds per nm², for the two new faces together.", "The slab's two sides differ, so its energy and stress are their means, and any pair of numbers is in the order of the terminations.", "The slab is bare and stoichiometric. A learned potential (PET-OMat) chose its cut and starting positions, from which r²SCAN relaxed it, with its middle held. A reconstruction may have been missed, and no other thickness was tried.", "The remaining notes are on the crystal's structure and ground state.", "r²SCAN puts the magnetic metals Cr, Fe and Co too low in energy beside many of their compounds, so one that has been made can seem unstable, most of all where that element is among its competing phases.", "r²SCAN can give a metal moments that are too large, or that the real one lacks, and can choose the wrong order."], "caution": "Some of these results are doubtful; see the notes after them.", "structure": {"cell": {"a": 5.105, "b": 5.2, "c": 8.914, "alpha": 72.89, "beta": 87.64, "gamma": 79.23}, "sites": [["Cr", "2i", 0.3485, 0.8653, 0.6035], ["Cr", "2i", 0.344, 0.6028, 0.134], ["Al", "1a", 0, 0, 0], ["Al", "2i", 0.0785, 0.8466, 0.3246], ["Al", "2i", 0.1505, 0.553, 0.8758], ["Al", "2i", 0.1386, 0.3054, 0.3802], ["Al", "2i", 0.3965, 0.3511, 0.6301], ["Al", "2i", 0.4643, 0.1044, 0.1239]], "relaxed_in": "r²SCAN", "starting_structure": "a calculated one from the Materials Cloud three-dimensional crystals database, as copied in the data set Massive Atomic Diversity", "slab": {"atoms": 90, "thickness_A": 15.0, "surface_cell": {"a": 5.2, "b": 17.04, "gamma": 89.8}}}, "values": {"mean_surface_energy_J_per_m2": 1.44, "work_function_eV": [4.22, 4.35], "mean_tensile_surface_stress_averaged_over_directions_N_per_m": 0.6, "outer_atoms_move_out_from_slab_middle_A": [{"Al": -0.32}, {"Al": -0.08}], "moment_within_spheres_of_topmost_atoms_μB": [{"Cr": 2.93}, {"Cr": 2.94}], "their_moment_within_spheres_in_the_crystal_μB": [{"Cr": {"least": 1.74, "greatest": 2.54}}, {"Cr": {"least": 1.74, "greatest": 2.54}}]}, "ground_state": {"method": "r²SCAN", "program": "dft", "energy_above_hull_meV_per_atom": 78, "magnetic_order": "antiferromagnetic"}, "notes_on_the_results": {"notes": ["Relaxing moves Al atoms by up to 1.1 Å, so the values are of a face that has rearranged, and may no longer end as it was cut.", "Another cut of this face gives 1.43 J/m²."]}, "run_times": {"this_property": ["The learned potential PET-OMat, first guess at the structure, which DFT may not use (30 atoms): 10 s on 4 vCPUs (Intel Xeon).", "The learned potential PET-OMat, screening and relaxations of candidate slabs, 4 runs: from 44 s (at most 96 atoms, 1 face) to 3.5 min (at most 96 atoms, 13 faces) on 16 vCPUs, summing to 8.3 min.", "r²SCAN relaxation in a fixed cell, 4 runs (spin-polarised, cell with vacuum): from 16 min (60 atoms, 28 k-points, 6 steps) to 3.2 h (90 atoms, 21 k-points, 13 steps) on 16 vCPUs, summing to 5.9 h.", "r²SCAN single point, 5 runs (spin-polarised): from 6.1 min (30 atoms, 572 k-points) to 30 min (60 atoms, 66 k-points, cell with vacuum) on 16 vCPUs, summing to 66 min.", "r²SCAN single point, 2 runs (90 atoms, 44 k-points, spin-polarised, cell with vacuum): 14 min each on 32 vCPUs.", "Together these used 129 vCPU-hours.", "These runs were for 4 cuts of its faces together."]}}